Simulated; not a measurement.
{"step": "HI* → H* + I*", "covered_by": "CH2CHCH2*, 3 in the cell, or 2.9 a nm²", "face": "Ir(111)", "about": "Part of a network of reactions for the thermal atomic layer deposition of Ir on itself. The slab was cut from the crystal at rev-vdW-DF2's lattice (a = 3.859 Å), and is 11.1 Å thick, with its lowest 67% of atoms held. In rev-vdW-DF2's tests of this slab with Cl, CO and an adatom, a finer k-mesh than the energies' moved an energy of adsorption by up to 0.02 eV (1.0%), a wider cell (where the site was the same) by 0.05 eV (2.3%), and more held layers by 0.06 eV (2.9%), where the percentages are of those energies' mean size.", "method": "Plane-wave PAW DFT in our DFT code. rev-vdW-DF2 made the structures and vibrations, from starts that learned potentials proposed, and r²SCAN+rVV10, optB88-vdW and RPBE are single points on those structures. optB88-vdW is close kin to rev-vdW-DF2, so their agreement shows little. RPBE has no dispersion, so it binds large fragments too weakly, to the slab and to each other. A star marks what is adsorbed. Energies are electronic, with no zero-point energy unless they say so. PET-MAD ran with D3 dispersion. The slab is Ir96, with its lowest 64 atoms held, in a cell of 1.03 nm² by 27.5 Å, with a dipole correction. Its k-mesh is 2×2 shifted for structures and 3×3 shifted for energies, which are extrapolated from a Gaussian smearing of 0.2 eV. Each energy had a search for lower electronic states. rev-vdW-DF2's also tested for a magnet, and the other methods have spin only where it found one. In a bond or a structure the slab's atoms are marked (s) and the layer's (l), and z is from the slab's highest atom under the layer alone. Atoms count as bonded within 1.22 times the sum of their covalent radii plus 0.1 Å, and hollows of different stacking aren't told apart. Wavenumbers are with the slab held still, so by the reduced mass the stretch of a bond to one of its atoms is too low, by up to about half where that atom is much the lighter. The layer is held still too, so the stretch of a heavy atom's bond to one of its light atoms can be several times too low. The layer's copies are spectators, and whatever the equation names is added to them. Every structure has that same count, which stay whole on the slab but are arranged anew, and its energy is taken against the layer alone, as its own search arranged it, which needn't be the lowest way. What is added can squeeze the spectators into the rest of a small cell, which can cost more than on a wide face at this coverage. Only a metal atom that is added, bare or in a complex, may bond to spectators, and not if one of its ligands is their like. Any other bond to one counts as another species, and so as another step. Whether such a layer would form, or last at a process's temperature, isn't tested here. Each reactant and product is at its lowest found, in a cell of its own with the whole layer.", "the_layer_alone_in_rev-vdW-DF2": {"copies_by_their_bonds": {"C to 1 Ir (×3)": 3}}, "search": "The learned potential PET-MAD began 18 scans and 40 guesses with the bonds half made, and refined the lowest. DFT tried 3 of its lowest paths, and a lower one may exist. Moves between sites, of the spectators too, are taken to be faster than the step.", "known_errors": ["Against 15 barriers of small molecules on Ru, Rh, Ir and NiAl, derived from measurements (three are those of functionals that match molecular beams, one of them RPBE), the mean absolute error was 0.41 eV (46% of the mean size) in rev-vdW-DF2, 0.50 (55%) in r²SCAN+rVV10, 0.35 (39%) in optB88-vdW and 0.16 (18%) in RPBE. On average rev-vdW-DF2 put the 7 from the gas 0.56 eV (77%) too low, the 5 splittings on the surface 0.29 eV (31%) too low and the 3 recombinations 0.28 eV (22%) too high. In rev-vdW-DF2, 29 differences between them of over 0.2 eV (0.87 on average) were 58% off, and 86% had the right sign. So rev-vdW-DF2 missed our pass mark (0.2 eV and 25%, with differences under 50% off and 85% right in sign). RPBE met it. Trends between faces are barely tested. No measured case had a halogen, a precursor or a large ligand, or was on Mo or a silicide.", "That check is of clean faces. Among spectators only two values were checked, water's binding among O on Ru and CO's barrier to burning among O on Rh (with 0.44 of a layer, against the measured 0.5), and the mean absolute error was 0.18 eV (20% of the mean size) in rev-vdW-DF2, 0.33 (37%) in r²SCAN+rVV10, 0.18 (21%) in optB88-vdW and 0.27 (30%) in RPBE. These are too few for a pass.", "A lower arrangement may exist. A fragment that is no step's reactant has seldom had such a start.", "Of 161 random states and tops on covered faces, a search twice as long from another seed found one lower by over 0.1 eV for 29 (18%), by 1.12 eV at most, and only a higher one for 25. It found one for 1 of the 2 that had none.", "In 14 random cases with no spin in the narrower cells, VASP's r²SCAN+rVV10 gave the saddles' heights over their two ends within 0.008 eV of this program's on average (1.0% of their mean size), and 0.04 eV at worst."], "outcome": "On the lowest proposed path DFT found no saddle, and its start relaxed straight to the products. The top is no stationary point: DFT relaxed it with its reacting coordinates held where PET-MAD's path was highest, and with springs on any other bond within the adsorbate that was about to part.", "top_above_the_reactants_eV": {"covered": {"rev-vdW-DF2": 0.01, "r²SCAN+rVV10": 0.04, "optB88-vdW": 0.09, "RPBE": 0.26, "range": "0.25 eV, of values near zero (0.08 eV without RPBE)"}}, "top_above_the_free_molecule_eV": {"covered": {"rev-vdW-DF2": -0.65, "r²SCAN+rVV10": -0.72, "optB88-vdW": -0.63, "RPBE": 0.27, "range": "0.99 eV, 174% of their mean size (0.09 eV without RPBE)", "signs": "differ, but only by RPBE's"}}, "top_above_the_products_eV": {"covered": {"rev-vdW-DF2": 1.65, "r²SCAN+rVV10": 1.99, "optB88-vdW": 1.54, "RPBE": 1.28, "range": "0.71 eV, 44% of their mean size (0.45 eV without RPBE)"}}, "reaction_energy_eV": {"covered": {"rev-vdW-DF2": -1.64, "r²SCAN+rVV10": -1.95, "optB88-vdW": -1.45, "RPBE": -1.02, "range": "0.93 eV, 61% of their mean size (0.50 eV without RPBE)", "signs": "agree"}, "clean": {"rev-vdW-DF2": -1.79, "r²SCAN+rVV10": -2.01, "optB88-vdW": -1.71, "RPBE": -1.63}}, "rates": {"about": "By transition-state theory, at kT/h over the highest in free energy of the top and the two sides, with no tunnelling, diffusion or count of equivalent paths. Where two fragments meet, a constant is per site, and is to be multiplied by both coverages. The adsorbate's atoms vibrate harmonically on a rigid slab, with imaginary modes and those under 50 cm⁻¹ raised to that, which understates the entropy of what is loosely bound. They leave out the layer's own vibrations and the entropy of its arrangements.", "°C": [200, 300, 400], "forward": {"rev-vdW-DF2_zero_point_change_to_the_top_eV": -0.04, "rev-vdW-DF2_prefactor_over_the_top_at_300_°C_per_s": "6.9e+12", "log10_rate_constant_per_s": {"rev-vdW-DF2": [13.0, 13.1, 13.1], "r²SCAN+rVV10": [12.7, 12.8, 12.8], "optB88-vdW": [12.2, 12.4, 12.5], "RPBE": [10.4, 10.8, 11.2], "range": [2.6, 2.3, 1.9], "range_without_RPBE": [0.8, 0.7, 0.6]}}, "backward": {"rev-vdW-DF2_zero_point_change_to_the_top_eV": -0.11, "rev-vdW-DF2_prefactor_over_the_top_at_300_°C_per_s": "1.3e+13", "log10_rate_constant_per_s": {"rev-vdW-DF2": [-3.5, -0.5, 1.6], "r²SCAN+rVV10": [-7.0, -3.4, -0.9], "optB88-vdW": [-2.2, 0.5, 2.5], "RPBE": [0.5, 2.8, 4.4], "range": [7.5, 6.2, 5.3], "range_without_RPBE": [4.8, 3.9, 3.4]}}, "from_the_gas": {"about": "Of an ideal gas that is trapped at every collision, and then either leaves or takes this step, on 15 sites a nm². It assumes a free way to where the path begins, which may be a ready hole in the layer, so the real chance may be orders of magnitude lower.", "collisions_per_site_and_s_at_10_Pa": [7100.0, 6500.0, 6000.0], "log10_chance_per_collision_if_the_way_in_is_free": {"rev-vdW-DF2": [0.0, 0.0, 0.0], "r²SCAN+rVV10": [0.0, 0.0, 0.0], "optB88-vdW": [0.0, 0.0, 0.0], "RPBE": [-4.8, -4.2, -3.8], "range": [4.8, 4.2, 3.8], "range_without_RPBE": [0.0, 0.0, 0.0]}}}, "in_rev-vdW-DF2": {"apart": {"HI*": "H to 1 Ir", "H*": "H to 1 Ir", "I*": "I to 3 Ir"}, "along_the_path": {"top": {"eV_against_the_top_on_the_structures_mesh": 0.0, "parting_I1–H2_Å": 1.8, "bonded": "H to 1 Ir"}, "after": {"eV_against_the_top_on_the_structures_mesh": -1.38, "parting_I1–H2_Å": 3.12, "bonded": "I to 3 Ir; H to 1 Ir"}}, "at_the_top": {"bonds_to_the_slab_Å": {"H2–Ir(s)": [1.83]}, "own_bonds_Å": {"I1–H2": 1.8}, "bader_charge_e": -0.21, "bader_charges_e": {"I1": -0.2, "H2": -0.01}, "work_function_eV": {"the_layer_alone": 4.14, "with_it": 4.94}, "wavenumbers_cm-1": "37i 19i 70 111 216 1149", "to_the_nearest_spectators_Å": ["I1–H(l) 3.17", "I1–H(l) 3.44", "I1–H(l) 3.64"], "structure_Å": "I1 0.00 0.00 3.41; H2 -0.17 0.21 1.63; Ir(s) -0.22 0.26 -0.20; H(l) -1.57 2.60 2.48; H(l) 3.11 -0.85 2.19; H(l) 2.75 2.14 2.35"}}, "doubts": ["The barrier to getting through the layer from the gas has no estimate here, and may be what limits this step.", "Some of these results are doubtful; see the notes after them."], "notes_on_the_results": {"doubts": ["In rev-vdW-DF2 2 of 5 starts of HI* didn't stay as they were. The lowest of those became H* + I*, 1.35 eV below the given state, which may be short-lived.", "In rev-vdW-DF2 2 of 4 starts of HI* on the clean face didn't stay as they were. The lowest of those became H* + I*, 1.78 eV below the given state, which may be short-lived."]}, "run_times": ["a search for a fragment's layers with the learned potential PET-MAD (152 atoms): 3,305 s on 16 vCPUs (AMD EPYC).", "anneals by molecular dynamics, and relaxations with a learned potential, and not DFT (120 atoms): 92 s on one shared H100.", "relaxations with a learned potential, and not DFT (120 atoms): 2 s on one shared H100.", "rev-vdW-DF2 relaxation of a slab in our DFT code, 5 runs (120 atoms): 122 to 307 s each on 16 vCPUs (AMD EPYC, Intel Xeon).", "rev-vdW-DF2 single point on a slab in our DFT code, with a search for lower electronic states, 4 runs (120 to 122 atoms): 62 to 624 s each on 16 vCPUs (AMD EPYC).", "a search for a fragment's poses with the learned potential PET-MAD (98 atoms): 182 s on 16 vCPUs (AMD EPYC).", "a search for a fragment's poses among spectators with the learned potential PET-MAD (122 atoms): 504 s on 16 vCPUs (AMD EPYC).", "a search for a step's saddles with the learned potential PET-MAD (122 atoms): 2,200 s on 16 vCPUs (Intel Xeon).", "rev-vdW-DF2 search for a saddle and its ends in our DFT code, with the learned potential PET-MAD choosing the steps (122 atoms): 778 s on 16 vCPUs (Intel Xeon).", "r²SCAN+rVV10 single point on a slab in our DFT code, with a search for lower electronic states, 2 runs (120 to 122 atoms): 332 to 1,083 s each on 16 vCPUs (AMD EPYC, Intel Xeon).", "optB88-vdW single point on a slab in our DFT code, with a search for lower electronic states, 2 runs (120 to 122 atoms): 81 to 158 s each on 16 vCPUs (AMD EPYC).", "RPBE single point on a slab in our DFT code, with a search for lower electronic states, 2 runs (120 to 122 atoms): 95 to 124 s each on 16 vCPUs (AMD EPYC).", "rev-vdW-DF2 force constants of an adsorbate by finite differences in our DFT code (122 atoms): 314 s on 16 vCPUs (AMD EPYC)."]}